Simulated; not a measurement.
{"material": "amorphous In₇₂Sn₂₂Zn₆ oxide", "nominal_atomic_percent": {"In": 27.91, "O": 61.24, "Sn": 8.53, "Zn": 2.33}, "how_its_cells_were_made": "The learned potential PET-MAD-S 1.6 cooled 6 melts of about 100 atoms (starting temperature 3500 to 4200 K) at 76 to 280 K/ps, with its pressure corrected to DFT's, to 45% of their starting temperature, and then to 300 K in a few ps. VASP, in r²SCAN+rVV10 without spin, then relaxed each glass's atoms and volume at 0 K. Springs kept the hot anions from pairing. So fast a quench leaves more disorder than a real glass has, and the composition may really crystallise or unmix.", "cell": "Number 3 of 6. One cell's values scatter about the glass's.", "atoms_in_the_cell": {"In": 28, "O": 62, "Sn": 9, "Zn": 2}, "structure": {"method": "A learned potential's quench, last relaxed in r²SCAN+rVV10 by our DFT code.", "cubic_cell_side_angstrom": 10.901, "positions_angstrom": {"In": [[5.35, 1.59, 7.91], [8.99, 10.73, 0.69], [0.28, 5.27, 3.86], [9.22, 9.65, 3.9], [0.04, 3.89, 6.55], [0.52, 5.73, 9.81], [6.75, 2.02, 0.37], [5.09, 7.03, 4.54], [5.7, 2.99, 3.38], [1.7, 2.35, 3.68], [7.92, 5.64, 3.79], [0.4, 9.76, 9.34], [10.28, 7.34, 1.76], [10.9, 0.4, 5.94], [6.12, 10.28, 5.55], [8.93, 4.14, 0.71], [6.81, 8.54, 2.18], [8.78, 7.15, 6.31], [8.42, 9.96, 7.78], [4.48, 10.63, 2.63], [1.86, 8.53, 4.36], [3.88, 4.19, 9.41], [9.37, 2.14, 3.29], [2.24, 1.72, 7.86], [0.96, 2.4, 10.69], [5.89, 5.71, 0.67], [2.02, 6.54, 7.27], [5.72, 6.95, 7.6]], "O": [[9.28, 9.41, 10.0], [6.26, 1.34, 4.67], [9.88, 6.79, 10.71], [3.63, 2.57, 4.35], [5.48, 5.51, 9.16], [2.92, 2.37, 9.93], [6.87, 6.57, 5.5], [7.69, 5.4, 10.49], [9.14, 3.0, 6.97], [5.13, 1.56, 1.85], [6.9, 8.66, 8.57], [6.44, 3.35, 7.07], [0.04, 4.14, 0.18], [0.17, 5.6, 7.76], [2.01, 9.58, 0.16], [5.02, 4.78, 4.25], [0.07, 9.48, 5.05], [1.89, 4.39, 2.8], [1.94, 10.6, 8.09], [5.12, 8.61, 6.46], [4.15, 6.99, 0.8], [7.14, 0.65, 7.17], [6.72, 3.81, 1.54], [1.3, 7.89, 9.05], [4.0, 4.41, 0.83], [10.46, 9.47, 1.88], [7.77, 3.45, 4.15], [10.77, 3.29, 4.32], [0.6, 7.22, 3.42], [6.26, 6.51, 2.63], [1.78, 4.91, 5.69], [7.79, 6.1, 8.02], [8.82, 2.0, 1.32], [9.06, 0.9, 4.98], [3.72, 3.17, 7.42], [2.4, 8.39, 6.37], [8.61, 7.76, 3.12], [9.5, 5.27, 2.38], [2.11, 1.64, 1.57], [2.53, 10.13, 3.12], [1.3, 1.95, 5.99], [8.37, 2.95, 9.73], [4.25, 0.33, 6.47], [9.6, 5.62, 5.25], [2.59, 5.77, 9.27], [7.87, 10.39, 2.45], [0.07, 0.52, 10.88], [5.14, 9.54, 1.06], [1.49, 6.67, 0.81], [3.27, 7.05, 3.59], [9.53, 8.12, 7.92], [4.73, 10.81, 9.01], [4.21, 8.29, 9.11], [4.08, 5.99, 6.55], [6.97, 7.94, 0.11], [8.07, 9.25, 5.73], [5.49, 9.22, 3.81], [0.54, 2.75, 8.58], [5.67, 2.87, 9.63], [10.13, 0.23, 7.92], [7.17, 0.17, 10.46], [0.21, 0.87, 3.16]], "Sn": [[7.68, 2.24, 5.85], [2.94, 5.83, 1.98], [5.83, 9.54, 10.11], [7.14, 4.28, 8.78], [3.64, 9.62, 7.54], [2.76, 7.77, 10.46], [3.69, 4.18, 5.63], [1.18, 10.67, 1.67], [8.4, 7.47, 9.59]], "Zn": [[3.71, 2.47, 0.89], [9.61, 2.01, 8.6]]}}, "density": {"method": "The volume that VASP's r²SCAN+rVV10 gave after the learned potential's quench.", "known_error": "It was 4% from the measured density (root mean square) in 45 oxide glasses and dense films.", "g_per_cm3": 6.93}, "thermal_conductivity": {"method": "Calculated by the harmonic theory of Allen and Feldman, in r²SCAN+rVV10 without spin, by our plane-wave PAW DFT code. That relaxed the cell's atoms again at its volume, to 0.003 eV/Å, and found its force constants by perturbation theory, at 500 eV and Γ. They were interpolated to 4×4×4 wavevectors, with the long-ranged forces of the Born charges. A mode's diffusivity sums its couplings to the others by the heat flux, and we gave that sum's delta function a Gaussian's standard deviation of 1 meV, which is four spacings of the lower half of the modes. The modes have Bose–Einstein statistics, and the structure is frozen at every temperature. Anharmonicity, the long free paths of sound waves, any electrons' heat and a film's interfaces are left out.", "known_error": "It usually reads low, and it failed its check on films. For about 55 bulk oxide glasses at room temperature, it gave a median 0.8 of the measured value, and 0.65 to 1.1 for eight in ten. About a quarter of those were measured as diffusivities, which we multiplied by our own heat capacities. For 19 oxide and nitride films the median was 0.8 too, but that range was 0.5 to 1.6, and it predicted the changes between one laboratory's films no better than assuming none. In–Zn and In–Ga–Zn oxides read 0.45 to 0.75, and no oxide of Hf or Zr could be checked. Other temperatures are nearly unchecked, and the cold values can be much lower still, as Si₃N₄'s was at 100 K.", "at_300_k_w_per_m_k": 0.818, "along_x_y_and_z_at_300_k_w_per_m_k": [0.83, 0.851, 0.774], "by_temperature_w_per_m_k": {"100 K": 0.443, "150 K": 0.593, "200 K": 0.697, "250 K": 0.769, "300 K": 0.818, "400 K": 0.877, "500 K": 0.909, "600 K": 0.927}}, "dielectric_response": {"method": "Perturbation theory in r²SCAN+rVV10 by our DFT code, on a shifted 2×2×2 mesh, with the ions' part from the harmonic modes at Γ. One soft mode can dominate that part in a cell.", "known_error": "These weren't themselves checked against measurements. In 356 oxide cells both constants were a median 2% above those of a method in VASP, whose static constant erred by about 25% against measured oxides. That one was 1.6 to 1.8 times too high for five of nine films with much La or Zr, and only 0.4 to 0.6 of the four highest measured constants, those of Nb₂O₅, SrTa₂O₆, LaLuO₃ and a bismuth borate.", "electronic_dielectric_constant": 4.53, "static_dielectric_constant": 16.0, "mean_born_charges_e": {"In": 3.33, "O": -2.15, "Sn": 4.03, "Zn": 2.11}}, "notes_on_the_results": {"remarks": ["1 of the 6 melts showed Bragg peaks at first, and ended amorphous only when cooled again, faster."]}, "run_times": ["r²SCAN+rVV10 relaxation, perturbation theory with a field and Allen–Feldman sums in our DFT code (101 atoms): 645 s on 16 vCPUs (AMD EPYC)."]}